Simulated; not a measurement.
{"formula": "Y2RhAgGa4", "space_group": "Amm2", "property": "relaxed structure and formation energy", "method": {"name": "r²SCAN", "program": "dft", "known_error": "On alloys and other crystals with few anions or none in our tests, it missed measured formation enthalpies by 0.05 eV per atom and volumes by 1.5% on average. Its competing phases and elements may have used any of our builds. Put on one zero, their energies agreed within 0.13 meV per atom in nine of ten, but about one magnetic run in fifty ended in another state."}, "notes": ["A learned potential took the relaxation's first steps, and DFT finished it. No distortion of lower symmetry was looked for, except any that an order of spins or orbitals brings, so the crystal may be unstable against one.", "The hull is built from a list of measured and predicted phases of these elements, in the same method. Most of those were relaxed by a learned potential and then loosely by DFT, which in a few left the potential's cell as it was.", "In our tests the cohesive energies of 22 transition metals missed by 0.4 eV per atom on average, and a compound carries its elements' errors in proportion.", "The states at the Fermi level are averaged over about 0.1 eV.", "A label such as Y1 counts that element's sites, in the structure's order.", "The formation energy is relative to hcp Y (ferromagnetic in r²SCAN, unlike the real metal; the moments lower that metal by about 40 meV per Y atom), fcc Rh, fcc Ag and α-Ga.", "Our list of phases has no other structure of this formula, so none was compared."], "structure": {"cell": {"a": 6.619, "b": 4.407, "c": 10.18}, "sites": [["Y", "2a", 0, 0, 0], ["Y", "2b", 0.5, 0, 0.175], ["Rh", "2a", 0, 0, 0.2872], ["Ag", "2b", 0.5, 0, 0.8833], ["Ga", "4c", 0.1907, 0, 0.7122], ["Ga", "4c", 0.2999, 0, 0.458]], "relaxed_in": "r²SCAN", "before_relaxation": {"source": "a calculated one from the Open Quantum Materials Database", "space_group": "Amm2", "cell": {"a": 6.693, "b": 4.423, "c": 10.252}, "sites": [["Y", "2a", 0, 0, 0], ["Y", "2b", 0.5, 0, 0.1718], ["Rh", "2a", 0, 0, 0.2865], ["Ag", "2b", 0.5, 0, 0.8809], ["Ga", "4c", 0.1917, 0, 0.7113], ["Ga", "4c", 0.2985, 0, 0.4561]]}}, "values": {"formation_energy_eV_per_atom": -0.683, "energy_above_hull_meV_per_atom": 45, "cohesive_energy_eV_per_atom": 4.17, "band_gap_eV": 0.0, "states_at_fermi_level_per_eV_per_atom": 0.4, "unenhanced_sommerfeld_coefficient_mJ_per_K2_per_mol_of_atoms": 0.94, "density_g_per_cm3": 7.46, "volume_Å3_per_atom": 18.56, "magnetic_order": "none", "dimensions_of_bonding": 3, "is_polar": true, "nearest_neighbours_Å": {"Ga–Ga": 2.52, "Rh–Ga": 2.64, "Ag–Ga": 2.68, "Y–Rh": 2.92, "Y–Ag": 2.97}, "neighbours": {"Y1": "3 Rh (1 at 2.92 and 2 at 3.09 Å) and 10 Ga (4 at 3.00, 2 at 3.19 and 4 at 3.33 Å)", "Y2": "3 Ag (1 at 2.97 and 2 at 3.06 Å) and 10 Ga (4 at 3.03, 2 at 3.17 and 4 at 3.39 Å)", "Rh": "6 Ga (2 at 2.64 and 4 at 2.65 Å) and 3 Y (1 at 2.92 and 2 at 3.09 Å)", "Ag": "6 Ga (4 at 2.68 and 2 at 2.69 Å) and 3 Y (1 at 2.97 and 2 at 3.06 Å)", "Ga1": "2 Ga at 2.52 and 2.69 Å, 2 Rh at 2.65 Å, 1 Ag at 2.69 Å and 5 Y (2 at 3.03, 1 at 3.19 and 2 at 3.33 Å)", "Ga2": "1 Rh at 2.64 Å, 2 Ga at 2.65 and 2.69 Å, 2 Ag at 2.68 Å and 5 Y (2 at 3.00, 1 at 3.17 and 2 at 3.39 Å)"}, "shortest_distances_of_other_pairs_Å": {"Y–Y": 3.76}, "lowest_mixture_of_other_formulas": [{"formula": "Y2Rh3Ga5", "space_group": "Ibam", "share_of_atoms": 0.312, "formation_energy_eV_per_atom": -0.876, "structure_is_from": "OQMD"}, {"formula": "Y3RhGa5", "space_group": "P-62m", "share_of_atoms": 0.281, "formation_energy_eV_per_atom": -0.841, "structure_is_by_analogy": true}, {"formula": "YGa2", "space_group": "P6/mmm", "share_of_atoms": 0.281, "formation_energy_eV_per_atom": -0.773, "structure_is_from": "the Materials Project"}, {"formula": "Ag", "share_of_atoms": 0.125}], "energy_above_that_mixture_meV_per_atom": 45}, "notes_on_the_results": {"notes": ["No lower state came from starting with parallel or opposed spins."]}, "run_times": {"relaxation_and_ground_state": ["The learned potential PET-MAD, first guess at the structure, which DFT may not use (8 atoms): 16 s on 4 vCPUs (AMD EPYC).", "r²SCAN single point, 8 runs (8 atoms): from 13 s (240 k-points, light settings) to 44 s (240 k-points, spin-polarised, light settings) on 4 vCPUs (AMD EPYC), summing to 3.1 min.", "r²SCAN single point, 4 runs (16 atoms, spin-polarised, light settings): from 18 s (120 k-points) to 25 s (160 k-points) on 16 vCPUs (AMD EPYC), summing to 87 s.", "r²SCAN relaxation, 2 runs (8 atoms): 12 s (300 k-points, 6 steps) and 18 s (600 k-points, 3 steps) on 16 vCPUs (AMD EPYC).", "r²SCAN single point with band energies (8 atoms, 288 k-points, bands at 262 k-points): 16 s on 16 vCPUs (AMD EPYC).", "Together these used 49 vCPU-minutes."]}}